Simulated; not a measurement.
{"title": "A matched pair for the selective deposition of HfO₂: HfCp(NMe₂)₃, with Si(nPr)Cl₃ as the inhibitor, on W(110) and on Si₃N₄", "precursor": "HfCp(NMe₂)₃ [(cyclopentadienyl)tris(dimethylamido)hafnium]", "inhibitor": "Si(nPr)Cl₃ [trichloro(propyl)silane]", "co-reactant": "H₂O [water]", "series": ["Selective deposition: each precursor, after Si(nPr)Cl₃ [trichloro(propyl)silane], on two surfaces. The first is bare W(110), and the second is amorphous Si₃N₄ with 4.3 NH₂ and 4.3 NH per nm²", "Selective deposition: HfCp(NMe₂)₃ [(cyclopentadienyl)tris(dimethylamido)hafnium], after each inhibitor, on two surfaces. The first is bare W(110), and the second is amorphous Si₃N₄ with 4.3 NH₂ and 4.3 NH per nm²"], "method": "Plane-wave PAW DFT, on periodic slabs. Learned potentials quenched any glass and proposed the poses and paths, and r²SCAN+rVV10 refined the lowest, so it gives the structures, bond lengths and charges. The other functionals' energies are single points on those structures, with hybrids only where the slab has a gap. A lower pose or path may exist, and only a few sorts of first reaction were searched. On a layer those were up to three sorts at what is left of the surface, and one attack on the inhibitor.", "known_errors": "Such calculations failed our test of whether they predict a measured selectivity. A kinetic rule, which we fixed beforehand, turned their energies into a call of growth on one surface, on the other, or with no selectivity. It was right for 22 of 50 published cases (44%), where always saying “no selectivity” is right for 25. Of the 25 selective cases it got 6 and had 3 backwards, and it called 9 of the other 25 selective. Where all the functionals agreed it was right for 19 of 38. On 24 further cases it got 11, as does that same guess. This tests the slabs, the energies and that rule together, and says nothing of any one energy's accuracy. The simpler comparisons of rates that are given here weren't tested themselves, and neither they nor the methods' agreement should be read as a forecast of whether or where a film grows. Each surface is one small, ideal patch, which is taken to stay as it is. A rate is that of the most reactive site that was found, however scarce, so a face with few such sites can seem as reactive as one with many. Steps, grain boundaries, dirt, later reactions, the precursor's decomposition in the gas and the growth of nuclei are left out, so a ratio of first steps' rates isn't a film's selectivity. This method's transition states missed our check against measurements: r²SCAN+rVV10 put 18 of 19, mostly of small molecules on silicon and metals, lower against the gas than experiments do, and was off by 0.38 eV on average (76% of their mean size, or 3.7 decades in a rate at 250 °C), and rev-vdW-DF2 by 0.30 eV (59%). A second check judged r²SCAN+rVV10's mean errors by pass marks that we fixed beforehand. Its measurements are mostly of small molecules, and its desorptions mostly of weakly bound ones, near 200 K. The 55 free-energy barriers to desorption from metals were 22% off, mostly too high, which passes, but is no better than guessing one value for all (rev-vdW-DF2 was 30% off, mostly too low, and misses). Without Au and Ag r²SCAN+rVV10's error is 32%, which would miss. The 31 on bare oxides and graphite were 18% off, which passes (rev-vdW-DF2 was 29% off, and misses). The 20 prefactors of desorption were 1.5 decades off, mostly too high, which only just passes, but is no better than guessing one value for all. The 16 free-energy barriers to a first reaction on metals were 26% off, mostly too low, which misses (rev-vdW-DF2 was 26% off, mostly too low, and misses). The 14 free-energy barriers to a layer's decomposition on metals were 51% off, mostly too high, which misses, and is no better than guessing one value for all (rev-vdW-DF2 was 50% off, and misses). The worst was four times too high, in a perfect layer that left its fragments no free site, and 3 more layers gave no value. The 10 chances that a precursor reacts at a collision were 4.2 decades off, too high in 8, which misses, and is no better than guessing one value for all (rev-vdW-DF2 was 4.0 decades off, too high in 8, and misses). About half of those references are our estimates from the dose that saturates a face, whereas the calculation is for its best site. The 12 chances that H₂ or CH₄ reacts at a collision with a metal were 1.6 decades off, too high in 12, which passes (rev-vdW-DF2 was 1.0 decades off, too high in 10, and passes). The 43 full layers' densities were 27% off, which misses. On metals the outcome was right for 42 of 43 molecules that react on heating, and 18 of 27 that leave whole, which misses. Another 5 of its slowest cases hadn't ended. No rate was checked for a precursor of Mo, Ru or Hf, on a native oxide, or for any precursor on a layer. The Si₃N₄ slab isn't in its lowest form. The values here count from the slab as it was prepared, unless they say otherwise.", "definitions": "Energies are electronic ones, in eV, with no zero-point term. A binding energy, a top and a reaction energy count from the surface and the molecule apart, and are negative where they lie lower. A reaction's top is its highest saddle, or what stands in for one, and its products may lie higher still. Its barrier is that top above the whole molecule's bound state, as it's given. No barrier was searched between that state and the gas or a path's start, so the desorption barrier is taken as the binding's size. A reaction's values are those of the site where its path was followed, and its product may lie lower at another. A table of the fastest reaction's rates takes each method's own fastest at each temperature. But on a layer each reaction's way in from the gas was followed too, and gives the top where it's the harder step. A layer's loss counts from the intact layer, with any co-reactant apart. It's that of one of the better-held molecules, so a weaker one may go sooner, and the last ones later. A method that has no value for it is given r²SCAN+rVV10's in the fates. Those and the uptakes are a freshly dosed layer's, before any co-reactant. A star marks what is bound to the surface, and ·H a molecule or ligand that has taken up a hydrogen.", "rates": {"about": "Rates are by transition-state theory, from each named method's energies on r²SCAN+rVV10's structures, with a value for each temperature. The spread is the range of the methods' logarithms. rev-vdW-DF2 and optB88-vdW are close kin, so their agreement shows little. Gases are ideal, with their translation, rigid rotation, symmetry number and spin. Calculated vibrations are r²SCAN+rVV10's harmonic ones, of the whole molecule and of the surface's light atoms that it engages. A small imaginary one counts as real, and any under 50 cm⁻¹ is raised to that. Estimated vibrations come from a rule of ours, which turns a gas's rigid motions into soft vibrations and is fitted to calculated ones, so their prefactors are only typical ones. On 919 calculated states, most of them outside that fit, it misses the free energy's thermal part by 12% on average (about 13-fold in a rate at 280 °C), and by far more with bulky ligands, so it's shifted to match a like calculated state where there is one. For a bulky precursor that is bonded or reacting on an insulator's layer, that shift instead comes from fits of ours to how tightly its structure is held, made on about 4,000 calculated states. With each face left out in turn, they miss those states' thermal part by 5% on average (about threefold in a rate at 250 °C). They're less sure in the most crowded states, and at a top that is no saddle. On a conductor's layer the same fits are used, and are less sure, since they were made on insulators. They're corrected there by half of their mean miss on the clean face, for that precursor or else for others. Every site is taken to cover 0.2 nm², to match the calculated one, to ignore its neighbours and to trap each molecule that strikes it while it's empty. Desorption follows from that by detailed balance. “At once” marks a constant over kT/h, about 10¹³ s⁻¹, where this theory fails and no spread is given. A reaction's rate is how fast an unreacted site is converted for good, if that were its only reaction. A product can fall back until its by-product leaves, or until a further step uses it up, which is assumed to take a second. Only the time that a site spends unreacted is counted, so a rate can exceed that step's. A layer's group that leaves as a molecule counts as lost only once it's in the gas. An H atom that splits off an arriving molecule on a metal is assumed not to return. The rate includes the wait for a molecule, so it can't exceed the collisions, and methods that all reach that limit may still differ on the barrier. Tunnelling, other conformers and a weakly bound molecule's free gliding are left out, so the spread isn't the whole error. These are single steps on an ideal face, and not rates of growth.", "celsius": [150, 250, 350], "pressures_Pa": {"precursor": 10, "inhibitor": 100, "co-reactant": 100}}, "surfaces": {"W(110)": {"is": "bare W(110)", "work_function_eV": {"r²SCAN+rVV10": 4.99}}, "Si₃N₄": {"is": "amorphous Si₃N₄ with 4.3 NH₂ and 4.3 NH per nm²", "note": "This is one patch of 1.2 nm² of one glass, whose sites differ from each other and from other patches'. Its top has tetrahedra that share an edge, which may be unusually reactive.", "slab's_band_edges_from_the_vacuum_eV": {"r²SCAN+rVV10": {"highest_filled": -4.53, "lowest_empty": -0.76}, "HSE06-D3(BJ)": {"highest_filled": -5.15, "lowest_empty": -0.75}}}}, "precursor_on_the_clean_surfaces": {"W(110)": {"cell": "1.13 nm², 64 atoms before the gas, 3×3 k-points and 510 eV", "doubts": ["Some of these results are doubtful; see the notes after them."], "whole_molecule": {"held_by": "3 bonds between its Hf and the face's W, 7 bonds between its C and the face's W and 2 bonds between its N and the face's W", "shortest_distances_Å": {"its Hf to the face's W": 2.91, "its C to the face's W": 2.22, "its N to the face's W": 2.3}, "its_most_stretched_bond": "Hf–C, by 90%", "bader_charge_of_the_bound_molecule_e": -1.34, "binding_energy_eV": {"r²SCAN+rVV10": -4.46, "rev-vdW-DF2": -3.85, "optB88-vdW": -3.6, "spread": "0.86 eV (19%)"}, "vibrations": "calculated", "desorption": {"log10_prefactor_per_second_at_250_C": 22.3, "log10_rate_constant_per_second": {"r²SCAN+rVV10": [-31.5, -21.2, -14.2], "rev-vdW-DF2": [-24.2, -15.3, -9.3], "optB88-vdW": [-21.2, -12.9, -7.2], "spread": [10.3, 8.3, 7.0]}}}, "fastest_reaction_by_r²SCAN+rVV10_at_250_C": {"equation": "HfCp(NMe₂)₃ → C₁₁H₂₂HfN₃* + H*, by C–H scission", "doubts": ["Its top is the highest structure on the lowest way through all that DFT's search calculated, and may be no true saddle.", "Some of these results are doubtful; see the notes after them."], "sort": "scission of one of its C–H bonds", "lengths_at_its_top_Å": {"C–H, parting": 1.48}, "bader_charge_of_the_gas's_atoms_at_its_end_e": -2.16, "vibrations": "calculated", "log10_prefactor_per_second_at_250_C": 12.9, "notes_on_the_results": {"doubts": ["An approximate top stands in for its transition state, so its rate is rough.", "On its path the molecule comes near its periodic image, so the values include that contact."]}}, "other_reactions": [{"equation": "HfCp(NMe₂)₃ → Hf(C₅H₅)(NMe₂)₂* + NMe₂*", "doubts": ["Some of these results are doubtful; see the notes after them."], "notes_on_the_results": {"doubts": ["On its path the molecule comes near its periodic image, so the values include that contact.", "Its reaction energy is that of a lower form of the product, to which no way was calculated."]}}, {"equation": "HfCp(NMe₂)₃ → Hf(NMe₂)₃* + C₅H₅*", "no_result": "DFT followed it, but its top, its product or its rate was unsound, so its values are left out. As calculated it wasn't clearly faster than those that are given, though it might be."}], "notes_on_the_results": {"doubts": ["The bound molecule comes within 2.2 Å of its periodic image, so its energy includes that contact.", "The bound molecule has a bond far longer than in the gas (Hf–C, by 90%), so it's only loosely called whole. Its binding, and the barriers that count from it, are those of a molecule that has already opened or partly come apart."]}}, "Si₃N₄": {"cell": "1.16 nm², 105 atoms before the gas, 1×1 k-points and 510 eV", "doubts": ["Some of these results are doubtful; see the notes after them."], "whole_molecule": {"held_by": "1 hydrogen bond between its N and the face's H", "shortest_distances_Å": {"its N to the face's H": 2.15}, "bader_charge_of_the_bound_molecule_e": 0.0, "binding_energy_eV": {"r²SCAN+rVV10": -1.09, "rev-vdW-DF2": -0.96, "optB88-vdW": -1.28, "HSE06-D3(BJ)": -1.22, "ωB97M-V": -1.21, "spread": "0.32 eV (29%)"}, "vibrations": "calculated", "desorption": {"log10_prefactor_per_second_at_250_C": 19.2, "log10_rate_constant_per_second": {"r²SCAN+rVV10": [7.5, 9.8, 11.3], "rev-vdW-DF2": [9.1, 11.1, 12.3], "optB88-vdW": [5.3, 8.0, 9.8], "HSE06-D3(BJ)": [6.1, 8.6, 10.3], "ωB97M-V": [6.1, 8.6, 10.3], "spread": [3.8, 3.1, 2.5]}}}, "fastest_reaction_by_r²SCAN+rVV10_at_250_C": {"equation": "N–H* + HfCp(NMe₂)₃ → N–Hf(C₅H₅)(NMe₂)₂* + HNMe₂", "sort": "exchange of its NMe₂ with the face's N–H", "lengths_at_its_top_Å": {"N–H, parting": 1.25, "H–N, forming": 1.35, "Hf–N, forming": 2.56}, "reaction_energy_with_the_by_product_in_the_gas_eV": {"r²SCAN+rVV10": -0.83, "rev-vdW-DF2": -0.72, "optB88-vdW": -0.96, "HSE06-D3(BJ)": -1.06, "ωB97M-V": -1.0, "spread": "0.34 eV (41%)"}, "desorption_barrier_of_the_by_product_eV": {"r²SCAN+rVV10": 0.34, "rev-vdW-DF2": 0.2, "optB88-vdW": 0.33, "HSE06-D3(BJ)": 0.26, "ωB97M-V": 0.4, "spread": "0.20 eV (59%)"}, "vibrations": "calculated", "log10_prefactor_per_second_at_250_C": 11.1}, "other_reactions": [{"equation": "N–H* + HfCp(NMe₂)₃ → N–Hf(NMe₂)₃* + CpH", "doubts": ["Some of these results are doubtful; see the notes after them."], "r²SCAN+rVV10": {"reaction_energy_with_the_by_product_in_the_gas_eV": -0.12}, "notes_on_the_results": {"doubts": ["On its path the molecule comes near its periodic image, so the values include that contact."]}}, {"equation": "HfCp(NMe₂)₃ → HfC₁₁H₂₃N₃*, with new covalent bonds", "no_result": "DFT followed it, but its top, its product or its rate was unsound, so its values are left out. As calculated it wasn't clearly faster than those that are given, though it might be."}], "notes_on_the_results": {"doubts": ["The search for poses also met a reacted state at about -1.5 eV in r²SCAN+rVV10, below the bound molecule and every product on the surface that is given. No path to it is given, so the molecule may be held more firmly than these values and rates suggest."]}}}, "inhibitor_on_the_clean_surfaces": {"W(110)": {"cell": "1.13 nm², 64 atoms before the gas, 3×3 k-points and 510 eV", "whole_molecule": {"held_by": "2 bonds between its Cl and the face's W", "shortest_distances_Å": {"its Cl to the face's W": 2.72}, "bader_charge_of_the_bound_molecule_e": -0.12, "binding_energy_eV": {"r²SCAN+rVV10": -1.0, "rev-vdW-DF2": -0.82, "optB88-vdW": -0.89, "spread": "0.18 eV (18%)"}, "vibrations": "calculated", "desorption": {"log10_prefactor_per_second_at_250_C": 17.6, "log10_rate_constant_per_second": {"r²SCAN+rVV10": [6.6, 8.7, 10.1], "rev-vdW-DF2": [8.8, 10.5, 11.6], "optB88-vdW": [7.9, 9.8, 11.0], "spread": [2.2, 1.8, 1.5]}}}, "fastest_reaction_by_r²SCAN+rVV10_at_250_C": {"equation": "Si(nPr)Cl₃ → SiC₃H₇* + Cl* + Cl* + Cl*", "doubts": ["Its top is the highest structure on the lowest way through all that DFT's search calculated, and may be no true saddle.", "Some of these results are doubtful; see the notes after them."], "sort": "a reaction in which its Si–Cl bond parts", "lengths_at_its_top_Å": {"Si–Cl, parting": 2.11}, "bader_charge_of_the_gas's_atoms_at_its_end_e": -2.1, "reaction_energy_eV": {"r²SCAN+rVV10": -5.73, "rev-vdW-DF2": -5.09, "optB88-vdW": -4.9, "spread": "0.83 eV (14%)"}, "vibrations": "calculated and estimated", "log10_prefactor_per_second_at_250_C": 12.2, "notes_on_the_results": {"doubts": ["An approximate top stands in for its transition state, so its rate is rough.", "Its reaction energy is that of a lower form of the product, to which no way was calculated."]}}, "other_reactions": [{"equation": "Si(nPr)Cl₃ → SiC₃H₇Cl* + Cl* + Cl*, in which further bonds part too", "doubts": ["Some of these results are doubtful; see the notes after them."], "r²SCAN+rVV10": {"reaction_energy_eV": -4.01}, "notes_on_the_results": {"doubts": ["Another proposed path, which might be lower, came to nothing in DFT.", "Bonds other than its own changed too, and the energies include that.", "Its reaction energy is that of a lower form of the product, to which no way was calculated."]}}]}, "Si₃N₄": {"cell": "1.16 nm², 105 atoms before the gas, 1×1 k-points and 510 eV", "whole_molecule": {"held_by": "no bond or hydrogen bond, going by distances", "shortest_distances_Å": {"its Cl to the face's H": 2.68}, "bader_charge_of_the_bound_molecule_e": -0.02, "binding_energy_eV": {"r²SCAN+rVV10": -0.68, "rev-vdW-DF2": -0.61, "optB88-vdW": -0.82, "HSE06-D3(BJ)": -0.84, "ωB97M-V": -0.75, "spread": "0.23 eV (34%)"}, "vibrations": "calculated", "desorption": {"log10_prefactor_per_second_at_250_C": 17.5, "log10_rate_constant_per_second": {"r²SCAN+rVV10": [10.6, 12.0, 12.8], "rev-vdW-DF2": [11.5, 12.6, "at once"], "optB88-vdW": [8.9, 10.6, 11.7], "HSE06-D3(BJ)": [8.8, 10.4, 11.6], "ωB97M-V": [9.8, 11.2, 12.2], "spread": [2.7, 2.2, null]}}}, "fastest_reaction_by_r²SCAN+rVV10_at_250_C": {"equation": "N–H* + Si(nPr)Cl₃ → N–Si(nPr)Cl₂* + HCl", "sort": "exchange of its Cl with the face's N–H", "lengths_at_its_top_Å": {"N–H, parting": 1.02, "Si–Cl, parting": 2.15, "Si–N, forming": 2.12}, "vibrations": "calculated", "log10_prefactor_per_second_at_250_C": 10.5}}}, "inhibitor_layers": {"W(110)": {"form": "a layer of SiC₃H₇ and Cl from Si(nPr)Cl₃, held by Si–W bonds (Si(nPr)Cl₃ → SiC₃H₇* + 3 Cl*)", "molecules_in_the_cell": 2, "molecules_per_nm2": 1.3, "height_Å": 5.7, "bonds_to_the_face_of_its_largest_fragment": {"Si–W": {"for_each_molecule": 4.0, "mean_Å": 2.63}}, "share_of_the_face_hidden_from_above": 0.71, "widest_opening_from_above_Å": 2.8, "widest_opening_with_one_missing_Å": 6.2, "energy_of_adding_the_first_eV": {"r²SCAN+rVV10": -5.49, "rev-vdW-DF2": -4.98, "optB88-vdW": -4.84, "spread": "0.65 eV (12%)"}, "loss_by_heat": {"equation": "C₃H₇Si* → C₃H₇* + Si*", "doubts": ["Some of these results are doubtful; see the notes after them."], "reaction_energy_eV": {"r²SCAN+rVV10": 1.35, "rev-vdW-DF2": 1.24, "optB88-vdW": 1.3, "spread": "0.11 eV (8%)"}, "vibrations": "calculated and estimated", "log10_rate_of_crossing_its_top_per_molecule_per_second": {"r²SCAN+rVV10": [-5.0, -1.5, 0.9], "rev-vdW-DF2": [-3.5, -0.3, 1.9], "optB88-vdW": [-4.4, -1.0, 1.3], "spread": [1.5, 1.2, 1.0]}, "notes_on_the_results": {"doubts": ["By r²SCAN+rVV10 at 250 °C its product mostly falls back, so its rate of crossing is an upper limit on its decomposing by this path.", "In C₃H₇Si* → C₃H₇* + Si* nothing was followed to the gas. Its products lie where the path ended, which may be far above their lowest places. So the molecule may decompose nearly as fast as it crosses that top."]}}}, "Si₃N₄": {"form": "a layer of SiC₃H₇Cl₂ from Si(nPr)Cl₃, held by Si–N bonds, in place of some of the face's H (Si(nPr)Cl₃ + H* → SiC₃H₇Cl₂* + HCl)", "doubts": ["Some of these results are doubtful; see the notes after them."], "molecules_in_the_cell": 3, "molecules_per_nm2": 2.6, "height_Å": 5.2, "bonds_to_the_face": {"Si–N": {"for_each_molecule": 1.0, "mean_Å": 1.69}}, "share_of_the_face_hidden_from_above": 0.86, "widest_opening_from_above_Å": 2.5, "widest_opening_with_one_missing_Å": 4.0, "face's_protons_left_in_the_cell": {"N–H": 12}, "energy_of_adding_the_first_eV": {"r²SCAN+rVV10": -0.54, "rev-vdW-DF2": -0.52, "optB88-vdW": -0.7, "HSE06-D3(BJ)": -0.77, "ωB97M-V": -0.68, "spread": "0.25 eV (46%)"}, "loss_by_heat": {"equation": "C₃H₈Cl₂NSi* + H* → C₃H₉Cl₂NSi", "doubts": ["Some of these results are doubtful; see the notes after them."], "reaction_energy_with_the_by_product_in_the_gas_eV": {"r²SCAN+rVV10": 3.14, "rev-vdW-DF2": 2.82, "optB88-vdW": 3.2, "HSE06-D3(BJ)": 3.37, "ωB97M-V": 3.46, "spread": "0.64 eV (20%)"}, "vibrations": "calculated", "log10_rate_per_molecule_per_second": {"r²SCAN+rVV10": [-19.3, -13.1, -8.8], "rev-vdW-DF2": [-17.2, -11.4, -7.4], "optB88-vdW": [-18.3, -12.2, -8.0], "HSE06-D3(BJ)": [-19.6, -13.0, -8.7], "ωB97M-V": [-20.8, -14.1, -9.6], "spread": [3.6, 2.7, 2.2]}, "notes_on_the_results": {"doubts": ["The layer is crowded, in that its weakest molecule gains 0.6 eV less than a lone one in r²SCAN+rVV10. Any one molecule's loss can relieve that, so a fast loss may only thin the layer."]}}, "loss_by_H₂O": {"equation": "C₃H₇Cl₂Si* + H₂O → C₃H₈Cl₂OSi + H*", "doubts": ["Some of these results are doubtful; see the notes after them."], "reaction_energy_with_the_by_product_in_the_gas_eV": {"r²SCAN+rVV10": 0.12, "rev-vdW-DF2": 0.13, "optB88-vdW": 0.39, "HSE06-D3(BJ)": 0.38, "ωB97M-V": 0.38, "spread": "0.27 eV (225%)"}, "vibrations": "calculated", "log10_rate_per_molecule_per_second": {"r²SCAN+rVV10": [-7.1, -5.5, -4.3], "rev-vdW-DF2": [-7.6, -5.9, -4.6], "optB88-vdW": [-7.8, -6.0, -4.8], "HSE06-D3(BJ)": [-8.9, -6.9, -5.5], "ωB97M-V": [-9.1, -7.0, -5.6], "spread": [2.0, 1.5, 1.3]}, "notes_on_the_results": {"doubts": ["A stretch of its way has no located saddle, and a higher one may lie there.", "The layer is crowded, in that its weakest molecule gains 0.6 eV less than a lone one in r²SCAN+rVV10. Any one molecule's loss can relieve that, so a fast loss may only thin the layer."]}}, "notes_on_the_results": {"doubts": ["Its first molecule's energy is -0.54 eV in r²SCAN+rVV10, where the separate calculation of its reactions on the clean face gave -0.04, at another site or in another pose or cell."]}}}, "precursor_on_a_full_layer": {"W(110)": {"note": "These take the layer as given, though r²SCAN+rVV10 doesn't show it to stay at 350 °C.", "cell": "1.48 nm², with 112 atoms in the slab and its layer, 2×2 k-points and a cutoff of 510 eV", "doubts": ["Some of these results are doubtful; see the notes after them."], "not_searched": ["No further reaction was searched, since in the learned potential the precursor reacts freely with the face itself."], "whole_molecule": {"held_by": "no bond or hydrogen bond, going by distances", "shortest_distances_Å": {"its H to the face's W": 2.13}, "height_of_its_Hf_above_the_undisturbed_layer's_highest_heavy_atom_Å": 1.2, "bader_charge_of_the_bound_molecule_e": 0.07, "binding_energy_eV": {"r²SCAN+rVV10": -1.01, "rev-vdW-DF2": -0.81, "optB88-vdW": -1.14, "spread": "0.33 eV (33%)"}, "vibrations": "estimated", "desorption": {"log10_prefactor_per_second_at_250_C": 19.8, "log10_rate_constant_per_second": {"r²SCAN+rVV10": [7.4, 9.8, 11.4], "rev-vdW-DF2": [9.7, 11.7, 13.0], "optB88-vdW": [5.9, 8.6, 10.3], "spread": [3.8, 3.1, 2.7]}}}, "fastest_reaction_by_r²SCAN+rVV10_at_250_C": {"equation": "HfCp(NMe₂)₃ → C₁₁H₂₂HfN₃* + H*, by C–H scission", "doubts": ["Some of these results are doubtful; see the notes after them."], "sort": "scission of one of its C–H bonds", "lengths_at_its_top_Å": {"C–H, parting": 1.6}, "reaction_energy_eV": {"r²SCAN+rVV10": -1.57, "rev-vdW-DF2": -1.24, "optB88-vdW": -1.41, "spread": "0.33 eV (21%)"}, "vibrations": "estimated", "log10_prefactor_per_second_at_250_C": 13.0, "notes_on_the_results": {"doubts": ["By r²SCAN+rVV10 at 250 °C its H could return within a second, so its rate holds only if that H is carried off.", "The search moved inhibitors by up to 1.6 Å across the face, and the energies include that. No barrier to those moves was calculated, so the layer may block more than this shows."]}}, "notes_on_the_results": {"doubts": ["The search moved inhibitors by up to 1.7 Å across the face, and the energies include that. No barrier to those moves was calculated, so the layer may block more than this shows."]}}, "Si₃N₄": {"cell": "1.16 nm², with 141 atoms in the slab and its layer, 1×1 k-points and a cutoff of 510 eV", "not_searched": ["The clean face's reaction HfCp(NMe₂)₃ → HfC₁₁H₂₃N₃*, with new covalent bonds wasn't searched here.", "The clean face's reaction N–H* + HfCp(NMe₂)₃ → N–Hf(NMe₂)₃* + CpH wasn't searched here."], "whole_molecule": {"held_by": "no bond or hydrogen bond, going by distances", "shortest_distances_Å": {"its H to an inhibitor's Cl": 2.73}, "height_of_its_Hf_above_the_undisturbed_layer's_highest_heavy_atom_Å": 1.6, "bader_charge_of_the_bound_molecule_e": 0.01, "binding_energy_eV": {"r²SCAN+rVV10": -0.79, "rev-vdW-DF2": -0.69, "optB88-vdW": -1.08, "HSE06-D3(BJ)": -0.83, "ωB97M-V": -0.95, "spread": "0.39 eV (49%)"}, "vibrations": "estimated", "desorption": {"log10_prefactor_per_second_at_250_C": 19.1, "log10_rate_constant_per_second": {"r²SCAN+rVV10": [11.0, 12.6, "at once"], "rev-vdW-DF2": [12.2, "at once", "at once"], "optB88-vdW": [7.6, 9.8, 11.3], "HSE06-D3(BJ)": [10.6, 12.2, "at once"], "ωB97M-V": [9.2, 11.1, 12.4], "spread": [4.6, null, null]}}}}}, "precursor_on_a_layer_with_one_molecule_missing": {"W(110)": {"note": "These take the layer as given, though r²SCAN+rVV10 doesn't show it to stay at 350 °C.", "cell": "1.48 nm², with 98 atoms in the slab and its layer, 2×2 k-points and a cutoff of 510 eV", "doubts": ["Some of these results are doubtful; see the notes after them."], "not_searched": ["No further reaction was searched, since in the learned potential the precursor reacts freely with the face itself."], "whole_molecule": {"held_by": "bonding of its Hf to the face's W and bonding of its N to the face's W", "shortest_distances_Å": {"its N to the face's W": 2.28, "its Hf to the face's W": 3.03}, "height_of_its_Hf_above_the_undisturbed_layer's_highest_heavy_atom_Å": -1.4, "bader_charge_of_the_bound_molecule_e": -0.38, "binding_energy_eV": {"r²SCAN+rVV10": -3.25, "rev-vdW-DF2": -2.72, "optB88-vdW": -2.71, "spread": "0.54 eV (17%)"}, "vibrations": "estimated", "desorption": {"log10_prefactor_per_second_at_250_C": 24.1, "log10_rate_constant_per_second": {"r²SCAN+rVV10": [-13.8, -6.5, -1.6], "rev-vdW-DF2": [-7.5, -1.5, 2.6], "optB88-vdW": [-7.4, -1.3, 2.7], "spread": [6.4, 5.2, 4.3]}}}, "fastest_reaction_by_r²SCAN+rVV10_at_250_C": {"equation": "HfCp(NMe₂)₃ → C₁₁H₂₂HfN₃* + H*, by C–H scission", "doubts": ["Some of these results are doubtful; see the notes after them."], "sort": "scission of one of its C–H bonds", "lengths_at_its_top_Å": {"C–H, parting": 1.44}, "reaction_energy_eV": {"r²SCAN+rVV10": -4.36, "rev-vdW-DF2": -3.65, "optB88-vdW": -3.51, "spread": "0.85 eV (19%)"}, "vibrations": "estimated", "log10_prefactor_per_second_at_250_C": 13.4, "notes_on_the_results": {"doubts": ["Its saddle wasn't followed down to the reactants and the products.", "The search moved inhibitors by up to 1.7 Å across the face, and the energies include that. No barrier to those moves was calculated, so the layer may block more than this shows."]}}, "notes_on_the_results": {"doubts": ["The search moved inhibitors by up to 1.8 Å across the face, and the energies include that. No barrier to those moves was calculated, so the layer may block more than this shows."]}}, "Si₃N₄": {"cell": "1.16 nm², with 129 atoms in the slab and its layer, 1×1 k-points and a cutoff of 510 eV", "not_searched": ["The clean face's reaction HfCp(NMe₂)₃ → HfC₁₁H₂₃N₃*, with new covalent bonds wasn't searched here.", "The clean face's reaction N–H* + HfCp(NMe₂)₃ → N–Hf(NMe₂)₃* + CpH wasn't searched here."], "whole_molecule": {"held_by": "no bond or hydrogen bond, going by distances", "shortest_distances_Å": {"its C to the face's H": 2.49}, "height_of_its_Hf_above_the_undisturbed_layer's_highest_heavy_atom_Å": 2.2, "bader_charge_of_the_bound_molecule_e": 0.0, "binding_energy_eV": {"r²SCAN+rVV10": -0.72, "rev-vdW-DF2": -0.67, "optB88-vdW": -0.98, "HSE06-D3(BJ)": -0.79, "ωB97M-V": -0.83, "spread": "0.31 eV (43%)"}, "vibrations": "estimated", "desorption": {"log10_rate_constant_per_second": {"r²SCAN+rVV10": [11.9, "at once", "at once"], "rev-vdW-DF2": [12.5, "at once", "at once"], "optB88-vdW": [8.7, 10.7, 12.0], "HSE06-D3(BJ)": [11.0, 12.6, "at once"], "ωB97M-V": [10.6, 12.2, "at once"], "spread": [3.8, null, null]}}}, "fastest_reaction_by_r²SCAN+rVV10_at_250_C": {"equation": "N–H* + HfCp(NMe₂)₃ → N–Hf(C₅H₅)(NMe₂)₂* + HNMe₂", "sort": "exchange of its NMe₂ with the face's N–H", "lengths_at_its_top_Å": {"N–H, parting": 1.78, "H–N, forming": 1.04, "Hf–N, forming": 2.8}, "reaction_energy_with_the_by_product_in_the_gas_eV": {"r²SCAN+rVV10": 0.49, "rev-vdW-DF2": 0.73, "optB88-vdW": 0.42, "HSE06-D3(BJ)": 0.32, "ωB97M-V": 0.13, "spread": "0.60 eV (122%)"}, "desorption_barrier_of_the_by_product_eV": "The products lie under 0.1 eV higher apart than where the path ended, which may be a strained state.", "vibrations": "calculated and estimated", "log10_prefactor_per_second_at_250_C": 8.4}}}, "comparison": {"about": "These are calculated steps on ideal slabs, and no forecast of whether or where a film grows, even where the methods agree. A rule that we built on such steps called 22 of 50 published cases of selective deposition rightly (44%), where always saying “no selectivity” gets 25. What follows comes from the same states as the rates above. The precursor's uptake is how often an empty site gains it for at least a second. Where the bound molecule stays that long, every collision is assumed to count, less any that a calculated saddle before that state turns back. Otherwise it's the collisions times the chance of its likeliest reaction that leaves its central atom there. It has a range where a product can fall back or carry that atom off, or where the whole molecule, if it ignored its neighbours, would fill most sites but leaves within a second, as the further step that uses that state up takes a second or no time. Where r²SCAN+rVV10 has a by-product leave within that second, its calculated exit is the further step, and gives no range. By our own criterion the inhibitor stays where a lone molecule takes the layer's form within 100 s at 100 Pa, and then can't return to the gas within a second. A form that loses an H to a metal, or an acidic one to a bare metallic nitride's N or a metal's adsorbed O (whose hop to the metal is assumed), stays instead unless it's over 0.2 eV uphill in free energy, with that H adsorbed or gone as H₂ at 0.1 Pa, and always where we lack the H's energy. The layer is then taken to be complete, unless heat removes one of its molecules, or takes one over the top of a scission on a metal (other than a β hydrogen's), within a second, which may only thin it, and the precursor then has no rate. Nor has it where a form that wouldn't last crosses such a top, or loses one of two fragments other than H, sooner than it returns to the gas. Otherwise, where no form stays the surface is taken to be clean, though a few molecules may still break there, and where only another form does, whose layer wasn't calculated, the precursor has no rate. A layer is full by our own cut-off on what a further molecule gains, and a missing molecule's site is as it was before the inhibitor came. Further bonds, cross-links and reactions of a molecule's leftover ligands are left out, and only a few sorts of loss were searched. A form that has given off a by-product is assumed not to return, though on a hydroxylated oxide it might, by taking a neighbouring OH's proton.", "the_inhibitor's_fate": {"W(110)": {"r²SCAN+rVV10": ["stays", "stays", "thins or decomposes"], "rev-vdW-DF2": ["stays", "stays", "thins or decomposes"], "optB88-vdW": ["stays", "stays", "thins or decomposes"]}, "Si₃N₄": {"r²SCAN+rVV10": ["stays", "stays", "stays"], "rev-vdW-DF2": ["stays", "stays", "stays"], "optB88-vdW": ["stays", "stays", "stays"], "HSE06-D3(BJ)": ["stays", "stays", "stays"], "ωB97M-V": ["stays", "stays", "stays"]}}, "log10_of_the_precursor's_uptake_on_W(110)_over_that_on_Si₃N₄": {"without the inhibitor": {"r²SCAN+rVV10": [2.6, 3.7, 4.4], "rev-vdW-DF2": [4.7, 5.4, 5.8], "optB88-vdW": [1.1, 2.4, 3.3], "spread": [3.6, 3.0, 2.5]}}, "at_250_C": {"the inhibitor": "By r²SCAN+rVV10, on W(110) the inhibitor stays, and on Si₃N₄ it stays. On W(110) the inhibitor's own barrier is rough, as its top is no saddle. On W(110) heat breaks up a better-held molecule of the layer in very roughly 10^1 s (C₃H₇Si* → C₃H₇* + Si*, +1.3 eV), though its fragments lie so high, where its path ended, that they would nearly always rejoin. What that leaves can differ from the calculated gap. On W(110) one more molecule would still lower the free energy, by about 2.3 eV, so a real layer is probably denser, and may block better. On W(110) no rate is given for the layer's loss by H₂O. On Si₃N₄ each of its molecules keeps a reactive group on its Si, whose further reactions are left out.", "without the inhibitor": "By r²SCAN+rVV10, on W(110) the precursor binds by 4.5 eV and stays, and is assumed to be taken up at every collision, which is an upper limit, as any barrier on its way in is left out. On W(110) its bound state already has a bond far longer than in the gas, and so is partly reacted. On Si₃N₄ the precursor is taken up by reacting (N–H* + HfCp(NMe₂)₃ → N–Hf(C₅H₅)(NMe₂)₂* + HNMe₂), at about 10^0 s⁻¹. On Si₃N₄ a reaction whose path wasn't found could be faster. Its calculated uptake is at least tenfold faster on W(110) by all 3 methods. It's over 1 s⁻¹ on both by r²SCAN+rVV10 and optB88-vdW."}}, "run_times": {"about": "Measured hours of all the calculations that this pair draws on, most of which other records share. A card is a GPU.", "programs": ["dft", "dft", "PET-MAD-S 1.6.0", "simple-dftd3 1.7"], "r²SCAN+rVV10": {"core_hours": 1398.03, "card_hours": 1.01}, "rev-vdW-DF2": {"core_hours": 137.5}, "optB88-vdW": {"core_hours": 137.39}, "HSE06-D3(BJ)": {"core_hours": 30.34, "card_hours": 0.12}, "ωB97M-V": {"core_hours": 129.99, "card_hours": 0.23}, "searches, and other runs": {"core_hours": 550.89, "card_hours": 0.21}}}